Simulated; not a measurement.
{"formula": "Sc2Rh5SnGe2", "space_group": "P4/mbm", "property": "electric field gradients and quadrupole couplings", "method": {"name": "r²SCAN", "program": "dft", "known_error": "In our tests on 74 crystals, 83 quadrupole couplings of various elements lay typically 10% from the measured ones, and within 25% four times in five, though small ones can be far off."}, "notes": ["The gradients are for atoms at rest. Vzz is the tensor's principal value of largest size. A coupling is the size of eQVzz/h, for the isotope's tabulated quadrupole moment Q (Stone, IAEA, INDC(NDS)-0833, 2021). A site's number counts its element's sites in the structure's order.", "Spin–orbit coupling is left out, which can move the gradients at and beside Sn. In our tests it moved some heavy elements' by next to nothing, and Bi's in Bi₂Se₃ by over half."], "caution": "Some of these results are doubtful; see the notes after them.", "values": {"sites": {"Sc": {"Vzz_1e21_V_per_m2": 2.24, "asymmetry": 0.29, "Vzz_axis": "at right angles to c", "isotope": "45Sc", "quadrupole_coupling_size_MHz": 11.9, "highest_NQR_line_MHz": 2.54}, "Rh1": {"Vzz_1e21_V_per_m2": 2.32, "asymmetry": 0.88}, "Rh2": {"Vzz_1e21_V_per_m2": -3.98, "asymmetry": 0.83}, "Sn": {"Vzz_1e21_V_per_m2": -0.64, "asymmetry": 0.0}, "Ge": {"Vzz_1e21_V_per_m2": -5.37, "asymmetry": 0.01, "isotope": "73Ge", "quadrupole_coupling_size_MHz": 25.4, "highest_NQR_line_MHz": 4.24}}}, "structure": {"cell": {"a": 9.458, "c": 3.603}, "sites": [["Sc", "4g", 0.1734, 0.6734, 0], ["Rh", "2c", 0, 0.5, 0.5], ["Rh", "8j", 0.0715, 0.2089, 0.5], ["Sn", "2a", 0, 0, 0], ["Ge", "4g", 0.3755, 0.8755, 0]], "relaxed_in": "r²SCAN", "starting_structure": "a calculated one from the Alexandria database"}, "ground_state": {"method": "r²SCAN", "program": "dft", "energy_above_hull_meV_per_atom": 65, "magnetic_order": "none"}, "notes_on_the_results": {"notes": ["At Rh1, Rh2, Sn and Ge, a coarser mesh of k-points may change the gradient by up to a quarter, or by 0.04 × 10²¹ V/m² where it is small.", "Where the asymmetry is near 1, Vzz's sign and axis say little."]}, "run_times": {"this_property": ["r²SCAN single point with electric field gradients, 2 runs (20 atoms): 8 s (288 k-points) and 12 s (576 k-points) on 16 vCPUs (AMD EPYC)."]}}